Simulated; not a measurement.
{"formula": "LaMg3Ga2", "space_group": "C2/m", "property": "electric field gradients and quadrupole couplings", "method": {"name": "r²SCAN", "program": "dft", "known_error": "In our tests on 74 crystals, 83 quadrupole couplings of various elements lay typically 10% from the measured ones, and within 25% four times in five, though small ones can be far off."}, "notes": ["The gradients are for atoms at rest. Vzz is the tensor's principal value of largest size. A coupling is the size of eQVzz/h, for the isotope's tabulated quadrupole moment Q (Stone, IAEA, INDC(NDS)-0833, 2021). A site's number counts its element's sites in the structure's order."], "caution": "Some of these results are doubtful; see the notes after them.", "values": {"sites": {"La": {"Vzz_1e21_V_per_m2": 4.7, "asymmetry": 0.03, "isotope": "139La", "quadrupole_coupling_size_MHz": 23.4, "highest_NQR_line_MHz": 5.01}, "Mg1": {"Vzz_1e21_V_per_m2": 1.14, "asymmetry": 0.44, "isotope": "25Mg", "quadrupole_coupling_size_MHz": 5.47, "highest_NQR_line_MHz": 1.58}, "Mg2": {"Vzz_1e21_V_per_m2": -0.52, "asymmetry": 0.73, "isotope": "25Mg", "quadrupole_coupling_size_MHz": 2.52, "highest_NQR_line_MHz": 0.695}, "Mg3": {"Vzz_1e21_V_per_m2": 1.41, "asymmetry": 0.52, "isotope": "25Mg", "quadrupole_coupling_size_MHz": 6.76, "highest_NQR_line_MHz": 1.93}, "Ga1": {"Vzz_1e21_V_per_m2": -2.64, "asymmetry": 0.44, "Vzz_axis": "along b", "isotope": "69Ga", "quadrupole_coupling_size_MHz": 10.9, "highest_NQR_line_MHz": 5.64}, "Ga2": {"Vzz_1e21_V_per_m2": 1.13, "asymmetry": 0.8, "Vzz_axis": "towards a neighbouring Ga", "isotope": "69Ga", "quadrupole_coupling_size_MHz": 4.65, "highest_NQR_line_MHz": 2.56}}}, "structure": {"cell": {"a": 16.501, "b": 4.488, "c": 8.307, "beta": 116.56}, "sites": [["La", "4i", 0.1465, 0, 0.0683], ["Mg", "4i", 0.0427, 0, 0.3691], ["Mg", "4i", 0.3157, 0, 0.5493], ["Mg", "4i", 0.3983, 0, 0.2985], ["Ga", "4i", 0.2, 0, 0.7128], ["Ga", "4i", 0.4834, 0, 0.842]], "relaxed_in": "r²SCAN", "starting_structure": "a calculated one from the Alexandria database"}, "ground_state": {"method": "r²SCAN", "program": "dft", "energy_above_hull_meV_per_atom": 25, "magnetic_order": "none"}, "notes_on_the_results": {"notes": ["At Ga2, a coarser mesh of k-points changes the gradient by 6%.", "By Löwdin's projections, Ga1's p orbital along the axis of Vzz holds 1.15 electrons, and the two across it 1.10 each on average; Ga2's p orbital along the axis of Vzz holds 1.02 electrons, and the two across it 1.07 each on average. These counts move charge from anions to cations, so they compare only between sites with like neighbours, and to about 0.03 electron. In our tests an imbalance of under 0.2 electron followed the gradient poorly.", "At La, Mg1, Mg2 and Mg3, a coarser mesh of k-points may change the gradient by up to a quarter, or by 0.04 × 10²¹ V/m² where it is small.", "Where the asymmetry is near 1, Vzz's sign and axis say little."]}, "run_times": {"this_property": ["r²SCAN single point with electric field gradients, 2 runs (12 atoms): 19 s (384 k-points) and 52 s (768 k-points) on 16 vCPUs.", "r²SCAN single point (12 atoms, 384 k-points): 20 s on 16 vCPUs (AMD EPYC).", "Together these used 24 vCPU-minutes."]}}